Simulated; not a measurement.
{"formula": "Sr5Sn3", "space_group": "I4/mcm", "property": "Seebeck coefficient against doping and temperature", "of": {"carriers": "electrons"}, "method": {"name": "Boltzmann equation at a constant relaxation time, on HSE06's bands with spin–orbit coupling, as our own script fitted them to its levels and r²SCAN's", "program": "The DFT code and BoltzTraP2 26.3.1", "known_error": "In our tests on five undoped semimetals at 300 K, it had the wrong sign in two, and missed the measured coefficients by 8 to 79 μV/K, while it gave another, Fe₂VAl, a false gap of about 1 eV. In later tests with the DFT code on ScAs and WSi₂, whose bands overlap by over 1 eV, it had the right signs, and missed their small coefficients by up to 7 μV/K. Our only test on a doped crystal whose bands overlap by over 0.1 eV in r²SCAN was Cu₃SbSe₄, which is really a semiconductor, and there it missed measured coefficients by up to 370 μV/K. Our checks add no k-points between the lines that a note describes, so a value can occasionally be off by several times what they show, above all where many bands cross near an edge, as in a supercell."}, "notes": ["Each mass is that of one parabolic band with as many electrons and the same conductivity or Seebeck coefficient. Those are of the electrons alone, and count the undoped crystal's own among them.", "The values without an axis are for grains of all orientations side by side.", "While one sign of carrier conducts, the coefficient depends on how the relaxation time changes with energy, and not on its length. The second set of values has scattering in proportion to the density of states, which in doped crystals missed measurements by more, nearly always falling short, and sometimes had the wrong sign. Among undoped semimetals it had the measured sign in CoSi, NbP, NbAs, TaAs and ScAs, but on r²SCAN's bands not in Fe₂VAl.", "Doping only moves the Fermi level in the static crystal's bands, which is crude at 10²¹ per cm³. Phonon drag and polarons are left out, and whether the crystal can be so doped or so heated isn't calculated."], "caution": "Some of these results are doubtful; see the notes after them.", "values": {"net_doping_per_cm3": [1e+18, 1e+19, 1e+20, 1e+21], "seebeck_coefficient_microvolt_per_K": {"300 K": [-8, -15, -52, -25], "600 K": [-48, -50, -68, -47], "900 K": [-69, -70, -79, -64]}, "seebeck_coefficient_with_scattering_by_density_of_states_microvolt_per_K": {"300 K": [-30, -22, 30, -16], "600 K": [-10, -8, 6, -25], "900 K": [-22, -21, -17, -25]}, "seebeck_coefficient_by_axis_microvolt_per_K": {"a": {"300 K": [-23, -30, -63, -25], "600 K": [-75, -77, -92, -48], "900 K": [-98, -98, -103, -66]}, "c": {"300 K": [15, 7, null, null], "600 K": [null, null, null, null], "900 K": [null, null, null, null]}}, "conductivity_over_relaxation_time_1e18_per_ohm_m_s": {"300 K": [5.5, 5.5, 8.7, 38], "600 K": [9.2, 9.3, 11, 38], "900 K": [14, 14, 15, 37]}, "conductivity_over_relaxation_time_by_axis_1e18_per_ohm_m_s": {"a": {"300 K": [4.9, 5.0, 8.7, 50], "600 K": [9.3, 9.5, 12, 49], "900 K": [15, 15, 17, 47]}, "c": {"300 K": [6.6, 6.6, null, 15], "600 K": [null, null, null, 15], "900 K": [null, null, null, 16]}}, "undoped_seebeck_coefficient_microvolt_per_K": {"300 K": -7, "600 K": -48, "900 K": -69}, "undoped_seebeck_coefficient_with_scattering_by_density_of_states_microvolt_per_K": {"300 K": -31, "600 K": -10, "900 K": -22}, "undoped_seebeck_coefficient_by_axis_microvolt_per_K": {"a": {"300 K": -22, "600 K": -75, "900 K": -98}, "c": {"300 K": 16, "600 K": null, "900 K": null}}, "undoped_conductivity_over_relaxation_time_1e18_per_ohm_m_s": {"300 K": 5.5, "600 K": 9.2, "900 K": 14}, "undoped_conductivity_over_relaxation_time_by_axis_1e18_per_ohm_m_s": {"a": {"300 K": 4.9, "600 K": 9.3, "900 K": 15}, "c": {"300 K": 6.6, "600 K": null, "900 K": null}}, "undoped_carriers_of_each_sign_per_cm3": {"300 K": 4e+19, "600 K": 1.1e+20, "900 K": 2.1e+20}, "fermi_level_above_the_conduction_band_bottom_eV": {"300 K": [0.09, 0.1, 0.17, 0.45], "600 K": [0.14, 0.15, 0.18, 0.45], "900 K": [0.18, 0.18, 0.2, 0.44]}, "conductivity_mass_in_electron_masses": {"300 K": [0.25, 0.26, 0.33, 0.73], "600 K": [0.39, 0.39, 0.43, 0.75], "900 K": [0.52, 0.53, 0.55, 0.77]}, "seebeck_mass_in_electron_masses": {"300 K": [0.32, 0.32, 0.41, 0.82], "600 K": [0.47, 0.47, 0.52, 0.8], "900 K": [0.61, 0.61, 0.63, 0.75]}, "highest_power_factor_over_relaxation_time_1e10_W_per_m_K2_s": {"300 K": null, "600 K": 10, "900 K": 17}, "doping_at_that_power_factor_per_cm3": {"300 K": null, "600 K": 5e+20, "900 K": 6e+20}, "seebeck_coefficient_at_that_power_factor_microvolt_per_K": {"300 K": null, "600 K": -66, "900 K": -80}, "overlap_of_these_bands_eV": 0.06}, "structure": {"cell": {"a": 8.608, "c": 16.438}, "sites": [["Sr", "4c", 0, 0, 0], ["Sr", "16l", 0.1787, 0.6787, 0.1401], ["Sn", "4a", 0, 0, 0.25], ["Sn", "8h", 0.3803, 0.8803, 0]], "relaxed_in": "r²SCAN", "starting_structure": "a measured one from the Crystallography Open Database"}, "ground_state": {"method": "r²SCAN", "program": "dft", "energy_above_hull_meV_per_atom": 4, "magnetic_order": "none"}, "notes_on_the_results": {"notes": ["The bands are r²SCAN's, corrected by a fit to HSE06's own levels at 45 k-points. Near the edges the fit misses a point that is left out of it by about 12 meV, on average.", "The bands have an overlap of 0.06 eV, against an overlap of 0.10 eV in r²SCAN with spin–orbit coupling. A narrow gap or an overlap can change much with the method, and these results with it. HSE06 was made self-consistent on a thin k-mesh, which can widen a narrow gap by about 0.05 eV.", "Within 0.3 eV of their bottom, the conduction bands have minima at a point near k = (0, 0, 0.17) (2 valleys) and at the zone-boundary point k = (0, 0, 1) (one valley, 0.12 eV higher). Here k is in the reciprocal axes of the conventional cell. Valleys with a barrier of under 15 meV between them count as one. Where two bands cross, the interpolation can make the crossing look like a valley.", "The sums count the calculated bands' states within 1.2 eV of the band edges, with BoltzTraP2's limit on the Fermi function's argument (fd._FD_XMAX) set to 60. For the second set, our script finds the mean squared velocity at each energy in bins of 0.005 meV, on up to eight randomly shifted k-meshes.", "BoltzTraP2 interpolated the bands from 523 k-points that symmetry leaves distinct, and misses further points near the edges by about 1 meV. The crystal's lattice planes lie up to 8.2 Å apart, so each k-point near a band edge was put on a line of 12 across the zone, at right angles to those planes. As a check, the sums were repeated with lines of half as many, and with a Fourier series that is smoother from one line to the next, and on a coarser mesh of the interpolated bands, each time with other random shifts. That changes the given tables of Seebeck coefficients and conductivities by 4% or less, with a coefficient's size taken as at least 86 μV/K and at most 500. Any that it changes by over 5%, or doesn't give, is null, as is an axis's coefficient wherever its conductivity is. So is any mass or power factor that rests on one, or itself changes by over 10%, or whose best doping isn't settled.", "If the real crystal has a gap, even HSE06 may leave it too narrow or closed, since the structure was relaxed without one, which can move the bonds that set it.", "The undoped crystal's own electrons and holes change the coefficient by 10 μV/K or more up to 10¹⁹ per cm³ at 300 K, up to 10²⁰ at 600 K and up to 10²⁰ at 900 K, and the second set's often at heavier doping and lower temperature too. Those values hang on the overlap, and on giving electrons and holes the same relaxation time.", "The undoped values hang on the overlap, and the coefficient above all on the assumption that electrons and holes have the same relaxation time.", "The highest power factor is sought among the dopings of 10¹⁷ to 10²¹ per cm³ that give the coefficient the carriers' own sign, and leave the Fermi level within 0.5 eV of the overlap. At 600 and 900 K its coefficient is under 100 μV/K in size, so the carriers' own conduction of heat would leave a poor thermoelectric.", "The remaining notes are on the crystal's structure and ground state.", "The ground state's bands, in r²SCAN, touch or overlap only slightly, and that functional can close a real gap."]}, "run_times": {"this_property": ["r²SCAN+SOC single point with band energies, 10 runs (16 atoms, 5×5×5 k-mesh): from 26 s (bands at 3 k-points) to 82 s (bands at 43 k-points) on 16 vCPUs (AMD EPYC), summing to 8.7 min.", "Gaussian-process model of a hybrid's correction to the bands, 4 runs: 1 to 3 s each on 4 vCPUs (AMD EPYC), summing to 8 s.", "HSE06+SOC single point with band energies, 6 runs (16 atoms, 9 k-points, light settings): from 77 s to 1.7 min (both of those: bands at 9 k-points) on 32 vCPUs (AMD EPYC), summing to 9.1 min.", "r²SCAN+SOC single point with band energies, 5 runs (16 atoms, 5×5×5 k-mesh): from 2.2 min (bands at 68 k-points) to 3.9 min (bands at 67 k-points) on 16 vCPUs (Intel Xeon), summing to 16 min.", "BoltzTraP2, band interpolation and Boltzmann transport, 4 runs (16 atoms, 13 bands): from 10 s to 32 s (both of those: 523 irreducible k-points) on 4 vCPUs (AMD EPYC), summing to 69 s.", "BoltzTraP2, band interpolation and search for valleys (16 atoms, 13 bands, 192 irreducible k-points): 5 s on 4 vCPUs (AMD EPYC).", "Together these used 12 vCPU-hours."]}}